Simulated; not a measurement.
{"formula": "MgCd3Se4", "space_group": "P-43m", "property": "point defect", "of": {"defect": "Nd on Cd's site"}, "method": {"name": "HSE06 supercell at one k-point, with the atoms held where r²SCAN+rVV10 left them after a search in PBEsol, and corrected for its size, with the 4f electrons of Nd held in the core, as many as Nd³⁺ has", "program": "VASP 6.6.1, with our DFT code for the band gap and the permittivities, and pydefect 0.10.1 for the correction", "known_error": "This sort of defect wasn't checked systematically, but donors' levels deeper than 0.1 eV were 0.3 eV from measured ones on average, and anion vacancies' 0.5 eV; any level at which the 4f shell of Nd gains or loses an electron is missing, and so is any charge that needs one."}, "notes": ["Charges from +1 to −1 were calculated, in a supercell of 48 atoms whose images lie 10.5 Å apart. There, at one mean-value k-point, away from Γ, VASP relaxed nine defect structures with PBEsol, and then, with r²SCAN+rVV10, the best at each charge that the defect held. A relaxation stops, often at its first step in the second functional, once it is predicted to gain under 4 meV more in the first or 8 meV in the second, and that gain is counted. One that runs out of steps may have up to 50 meV left. The size correction (after Kumagai and Oba) uses a static permittivity of 8.8.", "The 4f electrons of Nd are held in the core, so any band edge, level or trapping that they would bring is left out.", "Only the nearest neighbours are listed, so longer bonds may be left out.", "A shallow level's depth isn't the hybrid's own, since the model takes its mass and permittivity from the study in r²SCAN.", "The remaining notes are on the crystal's structure and ground state.", "The gap in r²SCAN+rVV10 is typically 20 to 30% too narrow, by our tests."], "caution": "Some of these results are doubtful; see the notes after them.", "structure": {"cell": {"a": 6.057}, "sites": [["Mg", "1a", 0, 0, 0], ["Cd", "3c", 0, 0.5, 0.5], ["Se", "4e", 0.2446, 0.2446, 0.2446]], "relaxed_in": "r²SCAN+rVV10", "starting_structure": "a calculated one from the Open Quantum Materials Database"}, "values": {"host_band_gap_eV": 2.04, "stable_charges": [1, 0], "transition_levels": [{"charges": "+1/0", "above_valence_band_eV": 2.01, "below_conduction_band_eV": 0.03, "kind": "shallow donor"}]}, "ground_state": {"method": "r²SCAN+rVV10", "program": "our DFT code", "energy_above_hull_meV_per_atom": 8, "magnetic_order": "none"}, "notes_on_the_results": {"notes": ["VASP then ran HSE06 on two of the defect's structures and on the perfect cell, with the atoms held. Those are the states that were stable in r²SCAN or might become so, and the hybrid hasn't tested any other charge. The valence-band top is the perfect cell's highest level, moved by r²SCAN's step from its k-point to the true top, and the gap of 2.0 eV is HSE06's by our DFT code.", "As the Fermi level rises through the gap, the defect's charge goes from +1 to 0. (+1/0) is shallow: no deeper state of its electron was found, and a hydrogen-like model with a calculated band mass of 0.15 free-electron masses binds it by roughly 0.025 eV. No negative state was found to be stable in the gap.", "Counting from the valence-band top, the study from r²SCAN+rVV10's energies, in the same gap, has (+1/0) shallow, about 0.025 eV from the conduction-band bottom by a hydrogen-like model.", "At a charge of +1, it has 4 Se at 2.81 Å, where Cd had 4 Se at 2.64 Å.", "In HSE06 some of the charge is in a band at a charge of 0, so that state is left out.", "These further numbers aren't settled. A state at a charge of 0 isn't counted, since some of the charge is in a band. If it is counted, then by HSE06's own states, at +1 and 0, (+1/0) lies 1.13 eV inside the conduction band. The energy of so spread an electron depends on the cell. At its one k-point, the perfect crystal's lowest empty level lies 1.47 eV above the conduction-band bottom, and the electron gains up to 0.10 eV by exchange with itself."]}, "run_times": {"this_property": ["Our DFT code, r²SCAN single point, 2 runs (8 atoms): 5 s (54 k-points) and 8 s (256 k-points) on 4 vCPUs.", "Our DFT code, r²SCAN single point with band energies, 3 runs (8 atoms): from 3 s (54 k-points, bands at 2 k-points) to 10 s (5×5×5 k-mesh, bands at 4 k-points) on 4 vCPUs, summing to 23 s.", "Our DFT code, HSE06 single point (8 atoms, 54 k-points): 14 s on 16 vCPUs (AMD EPYC).", "Our DFT code, r²SCAN DFPT Γ-point phonons, permittivity and Born charges with their ground state (8 atoms, 5×5×5 k-mesh, further k-points of its own for the field's response): 40 s on 16 vCPUs (AMD EPYC).", "pydefect, finite-size charge corrections, 10 runs: 2 to 3 s each on 4 vCPUs (AMD EPYC), summing to 24 s.", "Its runs, timed or not, include those on the perfect crystal, and the semilocal search for the defect's structures."]}}